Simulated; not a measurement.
{"formula": "SrTiO3", "space_group": "Pm-3m", "property": "the elastic constants, and the bulk, shear and Young's moduli", "method": {"name": "small strains, starting from the crystal as relaxed in SCAN", "program": "VASP 6.6.1", "run_in": "SCAN", "as_run": ["VASP strained the relaxed crystal, in SCAN."], "in_general": "The cell is strained slightly along each independent direction, its atoms are relaxed, and the elastic constants are read from the stresses, in the ground state's own method and magnetic order. The moduli are Hill's means for a dense polycrystal at 0 K. They say how a perfect crystal gives at first, and nothing of when it yields or breaks. Our DFT code, VASP or ABINIT gives the forces and stresses, and our own scripts fit the constants to them. Outside our DFT code they also relax the atoms, and they correct VASP's stress for its cutoff."}, "notes": ["VASP strained the relaxed crystal, in SCAN."], "structure": {"cell": {"a": 3.897}, "sites": [["Sr", "1a", 0, 0, 0], ["Ti", "1b", 0.5, 0.5, 0.5], ["O", "3c", 0, 0.5, 0.5]], "relaxed_in": "SCAN", "starting_structure": "a measured one from the Crystallography Open Database"}, "values": {"bulk_modulus_in_GPa": 194, "shear_modulus_in_GPa": 124, "Young's_modulus_in_GPa": 307}, "notes_on_the_results": {"notes": ["Elastic constants in GPa (atoms relaxed under strains of about 1%): C₁₁ = 360, C₁₂ = 111, C₄₄ = 124.", "A polycrystal, by Hill's mean: bulk modulus 194 GPa, shear modulus 124 GPa, Young's modulus 307 GPa, Poisson's ratio 0.24."]}, "run_times": {"this_calculation": ["The learned potential PET-OMat, finite-difference Hessian to precondition DFT's relaxation, 2 runs (5 atoms): 2 s each on 4 vCPUs (AMD EPYC).", "VASP, SCAN relaxation in a fixed cell for the elastic constants, 2 runs (5 atoms, 500 k-points, 1 step): 36 to 49 s each on 16 vCPUs (Intel Xeon).", "Together these used 23 vCPU-minutes."]}}